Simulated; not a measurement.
{"material": "amorphous As₂₃Se₆₁Te₁₆", "family": "selector and phase-change alloys", "design": {"base": "Se", "second": "Te", "second_percent": 16, "third": "As", "third_percent": 23, "fourth": null, "fourth_percent": 0}, "nominal_atomic_percent": {"As": 23.0, "Se": 61.0, "Te": 16.0}, "method": "One cell of this glass, which learned potentials quenched from the melt and DFT then relaxed. One cell's values scatter about the glass's. The melts were cooled under a load, which was chosen to bring six trial glasses near their measured densities. So fast a quench leaves more disorder than a real glass has, and the composition may really crystallise or unmix. VASP then calculated the cells in r²SCAN+rVV10 at one k-point, without spin. A cell counts as relaxed if no force is over 0.15 eV/Å. A learned potential proposes how the ions follow a strain or a field, and directions in which it slides are pinned. That can leave one cell's modulus a fifth too high. The moduli are Voigt's averages, an upper bound. Neighbours are counted within 0.4 Å of the sum of their covalent radii but not across four-membered rings, and their means are over the atoms. The mean bond length averages each kind of bond's median. The formation energy is from the elements' crystals and molecules, whose runs had their own cutoff and k-meshes, with no correction. The electrons' responses are plain r²SCAN's. The spectrum is of independent electrons on a finer mesh, with the empty bands raised by HSE06's shift. Tauc's line is fitted where α is 100,000 to 400,000 per cm. The index is at 1550 nm, from that spectrum alone. The index leaves out the defects' absorption, below the Tauc gap or under 0.25 eV in r²SCAN. A nearly gapless cell's index can be a fifth from the others'.", "check_against_measurements": {"summary": "Against measurements on chalcogenide films and glasses, this method's mean error, and its root-mean-square error in a change, were: density 3% low and 4% (32 cases, and 1 with no value); Young's modulus 14% low and 20% (32 cases); index 7% high and 11% (18 cases); dielectric constant κ 4% high and 24% (8 cases, and 2 with no value); Tauc gap 22% low and 29% (27 cases). Over amorphous materials of all sorts, they were 1% high and 2% for 50 bond lengths, and 1% high and 13% for 53 coordination numbers. Between like materials the Tauc gap did no better than predicting no change. There were too few cases to judge dielectric constant κ. No formation energy or thermal conductivity was compared.", "properties": {"density": {"bar": "met", "least_change_taken_as_resolved": "10%"}, "Young's modulus": {"bar": "missed, with an error in a change of 20%, against a bar of 13% and 44% for predicting no change", "least_change_taken_as_resolved": "22%"}, "refractive index": {"bar": "missed, with an error in a change of 11%, against a bar of 3.5% and 22% for predicting no change", "least_change_taken_as_resolved": "13%"}, "mean bond length": {"bar": "missed, with an error in a change of 2.7% among films, against a bar of 2% and 22% for predicting no change", "least_change_taken_as_resolved": "4%"}, "mean coordination number": {"bar": "missed, with an error in a change of 13% (15% among films), against a bar of 10% and 69% for predicting no change", "least_change_taken_as_resolved": "17%"}}, "failed": {"Tauc gap, between like materials": "an error in a change of 29%, against a bar of 9% and 24% for predicting no change"}}, "atoms_in_the_cell": {"As": 24, "Se": 62, "Te": 16}, "density_g_per_cm3": 4.685, "youngs_modulus_gpa": 14.944, "mean_coordination": 2.235, "mean_bond_length_angstrom": 2.463, "formation_energy_ev_per_atom": 0.024, "refractive_index": 3.064, "tauc_gap_ev": 1.187, "bulk_modulus_gpa": 13.08, "shear_modulus_gpa": 5.706, "hse06_gap_between_levels_at_gamma_ev": 0.484, "failures": ["It gave no response to a field. Its gap in r²SCAN is under 0.25 eV, which is too narrow for a finite field."], "structure_from_the_learned_potential": {"cubic_cell_side_angstrom": 14.627, "positions_angstrom": {"As": [[12.867, 5.579, 11.166], [10.073, 9.29, 8.182], [3.653, 4.606, 11.908], [10.541, 3.853, 2.075], [9.47, 6.602, 12.243], [9.802, 1.604, 4.716], [10.63, 12.217, 9.785], [0.929, 4.209, 9.87], [1.322, 1.659, 1.951], [7.928, 13.91, 6.341], [2.218, 1.352, 5.714], [0.286, 11.298, 6.368], [11.738, 6.79, 0.338], [7.509, 8.524, 4.639], [11.174, 8.013, 4.81], [8.763, 11.63, 4.099], [9.795, 1.327, 13.994], [5.919, 11.245, 2.125], [1.164, 6.787, 13.159], [14.44, 6.354, 4.346], [4.92, 0.341, 7.525], [13.066, 2.093, 12.458], [1.881, 9.229, 4.278], [13.174, 2.921, 4.244]], "Se": [[12.566, 6.355, 5.876], [7.925, 1.419, 12.438], [11.31, 13.324, 1.659], [2.438, 13.788, 10.67], [7.492, 1.378, 5.194], [4.297, 8.362, 11.476], [3.681, 2.395, 10.988], [3.286, 13.964, 0.439], [4.878, 7.356, 6.957], [10.97, 3.224, 13.033], [9.566, 3.959, 4.268], [4.183, 1.389, 4.519], [7.62, 12.983, 2.522], [8.696, 4.052, 9.394], [13.661, 2.335, 1.945], [2.622, 4.493, 8.218], [0.481, 4.119, 5.081], [13.473, 0.794, 5.334], [13.692, 7.582, 12.336], [0.157, 4.842, 14.264], [5.493, 10.44, 4.315], [11.952, 13.023, 7.938], [4.724, 8.925, 13.684], [6.422, 6.781, 3.328], [6.031, 4.686, 12.38], [10.73, 1.815, 7.014], [9.845, 6.15, 1.696], [8.773, 2.409, 1.292], [0.963, 10.114, 11.303], [11.065, 12.336, 3.77], [3.73, 5.873, 9.802], [12.563, 2.337, 10.09], [5.726, 13.063, 6.291], [14.233, 9.491, 7.869], [2.62, 10.769, 5.966], [11.375, 9.997, 6.257], [10.722, 11.521, 0.248], [4.369, 7.995, 2.986], [11.441, 9.973, 10.062], [12.13, 14.524, 12.898], [0.789, 14.545, 4.304], [8.835, 9.489, 2.877], [13.998, 9.735, 0.325], [10.059, 4.033, 7.52], [1.488, 9.172, 9.195], [0.945, 14.283, 0.616], [6.35, 0.389, 13.8], [0.035, 2.125, 9.07], [8.807, 11.372, 8.415], [9.235, 6.95, 5.675], [1.36, 8.515, 0.28], [5.682, 14.064, 9.678], [2.63, 14.28, 7.467], [7.858, 8.212, 11.47], [1.577, 7.281, 5.686], [10.881, 6.602, 10.274], [14.288, 10.239, 4.276], [1.96, 3.283, 14.492], [10.546, 8.339, 13.552], [12.561, 8.577, 1.788], [13.966, 5.81, 9.059], [3.001, 6.267, 2.009]], "Te": [[4.959, 10.358, 9.956], [7.37, 8.867, 13.916], [6.306, 3.501, 8.608], [6.598, 12.417, 13.414], [13.455, 12.565, 11.801], [8.047, 0.082, 8.948], [1.989, 1.207, 12.568], [14.19, 13.301, 9.293], [3.508, 4.116, 3.323], [6.567, 8.907, 8.135], [6.171, 5.422, 0.18], [2.792, 11.754, 12.12], [3.648, 12.472, 2.564], [6.087, 5.155, 6.424], [5.646, 3.167, 1.704], [9.273, 12.436, 12.962]]}}, "structure_relaxed_by_dft": {"cubic_cell_side_angstrom": 14.575, "positions_angstrom": {"As": [[12.772, 5.59, 11.18], [9.938, 9.277, 8.365], [3.508, 4.491, 11.665], [10.543, 4.042, 2.244], [9.479, 6.494, 12.575], [9.859, 1.679, 4.757], [10.617, 12.243, 9.846], [0.674, 4.364, 9.614], [1.323, 1.703, 1.866], [8.088, 13.806, 6.434], [2.417, 1.257, 5.569], [0.224, 11.348, 6.501], [11.697, 6.927, 0.528], [7.363, 8.547, 4.48], [11.033, 8.103, 4.834], [8.666, 11.684, 4.088], [9.965, 1.355, 14.021], [6.162, 11.21, 1.773], [1.168, 6.738, 13.114], [14.316, 6.283, 4.256], [5.023, 0.225, 7.517], [13.203, 1.981, 12.316], [1.703, 9.294, 4.25], [13.104, 2.864, 4.252]], "Se": [[12.356, 6.27, 5.716], [8.164, 1.592, 12.393], [11.268, 13.376, 1.82], [2.592, 13.587, 10.603], [7.569, 1.265, 5.193], [4.199, 8.154, 11.514], [3.203, 2.404, 10.501], [3.407, 14.158, 0.315], [4.826, 7.361, 6.794], [11.306, 3.218, 13.239], [9.389, 3.993, 4.345], [4.283, 0.958, 4.239], [7.632, 13.048, 2.411], [8.469, 4.152, 9.325], [13.593, 2.36, 1.942], [2.407, 4.665, 7.998], [0.438, 4.092, 5.072], [13.497, 0.722, 5.323], [13.613, 7.556, 12.449], [0.17, 4.734, 14.11], [5.232, 10.603, 3.935], [11.958, 12.935, 7.934], [4.59, 8.827, 13.725], [6.372, 6.839, 3.063], [5.818, 4.14, 12.218], [10.738, 1.933, 7.059], [9.754, 6.293, 1.838], [8.931, 2.504, 1.314], [1.026, 10.048, 11.349], [10.99, 12.398, 3.922], [3.721, 5.846, 9.598], [12.392, 2.403, 10.048], [5.924, 12.862, 6.365], [14.171, 9.509, 7.995], [2.526, 10.749, 5.993], [11.292, 9.939, 6.422], [10.736, 11.481, 0.467], [4.268, 7.946, 2.828], [11.33, 9.95, 10.205], [12.151, 14.434, 12.793], [0.846, 14.49, 4.25], [8.789, 9.566, 2.823], [14.075, 9.722, 0.427], [10.001, 4.135, 7.563], [1.543, 9.154, 9.196], [1.076, 14.193, 0.552], [6.559, 0.543, 13.728], [14.321, 2.318, 8.735], [8.735, 11.393, 8.585], [8.996, 7.09, 5.636], [1.42, 8.427, 0.389], [5.718, 14.033, 9.715], [2.702, 14.223, 7.421], [7.67, 7.786, 11.639], [1.439, 7.301, 5.62], [10.678, 6.504, 10.471], [14.096, 10.366, 4.379], [2.018, 3.262, 14.367], [10.501, 8.414, 13.637], [12.602, 8.679, 1.96], [13.612, 6.017, 8.986], [2.924, 6.045, 2.122]], "Te": [[5.085, 10.042, 9.93], [7.195, 8.994, 13.853], [6.232, 3.433, 8.304], [6.699, 12.541, 13.212], [13.556, 12.472, 11.764], [8.084, 0.17, 8.997], [2.131, 1.02, 12.38], [14.177, 13.334, 9.274], [3.489, 3.834, 3.291], [6.628, 8.433, 8.325], [5.992, 5.208, 14.523], [2.911, 11.602, 12.157], [3.731, 12.117, 2.138], [5.979, 5.125, 6.194], [5.774, 3.175, 1.78], [9.448, 12.373, 13.04]]}}, "run_times": ["melt and quench on a learned NEP in LAMMPS, and an anneal on PET-MAD-S 1.6, 6 runs (98 to 102 atoms): 677 to 891 s each on 4 vCPUs (AMD EPYC, Intel Xeon).", "r²SCAN+rVV10 relaxation in VASP, 6 runs (98 to 102 atoms): 1,171 to 3,201 s each on 16 vCPUs (AMD EPYC, Intel Xeon).", "r²SCAN response to a field in VASP, 3 runs (98 to 102 atoms): 1,484 to 3,134 s each on 16 vCPUs (AMD EPYC).", "r²SCAN+rVV10 force constants in VASP, 3 runs (98 to 102 atoms): 444 to 1,125 s each on 16 vCPUs (AMD EPYC, Intel Xeon).", "r²SCAN+rVV10 elastic constants in VASP, 6 runs (98 to 102 atoms): 730 to 1,193 s each on 16 vCPUs (AMD EPYC, Intel Xeon).", "HSE06 levels in VASP, 4 runs (98 to 102 atoms): 212 to 231 s each on 16 vCPUs (AMD EPYC, Intel Xeon).", "r²SCAN optical spectrum in VASP, 4 runs (98 to 102 atoms): 521 to 1,200 s each on 16 vCPUs (AMD EPYC, Intel Xeon).", "r²SCAN response to a field in VASP, with no result: 111 s on 16 vCPUs (AMD EPYC)."]}